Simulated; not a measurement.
{"formula": "Sc3MgC", "space_group": "Pmmm", "property": "magnetic ground state among collinear orders", "method": {"name": "r²SCAN", "program": "dft", "known_error": "On metals with no moment on V to Ni or in an f shell in our tests, it told rightly whether a magnet has a net moment or is an antiferromagnet in 4 of 7, gave moments to 7 of 18 that have no magnetic order, and made weak magnets' moments several times too large. Its competing phases and elements may have used any of our builds. Put on one zero, their energies agreed within 0.13 meV per atom in nine of ten, but about one magnetic run in fifty ended in another state."}, "notes": ["The moments are spins alone, and a site's is that within a sphere whose radius is about 0.4 of its atom's shortest bond.", "A label such as Sc1 counts that element's sites, in the structure's order.", "r²SCAN can give a metal moments that are too large, or that the real one lacks, and can choose the wrong order."], "caution": "Some of these results are doubtful; see the notes after them.", "structure": {"cell": {"a": 3.306, "b": 4.591, "c": 6.613}, "sites": [["Sc", "1a", 0, 0, 0], ["Sc", "2t", 0.5, 0.5, 0.2342], ["Mg", "1c", 0, 0, 0.5], ["C", "1e", 0, 0.5, 0]], "relaxed_in": "r²SCAN", "starting_structure": "a calculated one from the Alexandria database"}, "values": {"magnetic_order": "antiferromagnetic", "kind_of_order_is_decided_in_this_method": true, "net_moment_μB_per_formula_unit": 0.0, "site_moments_μB": {"Sc1": [0.27, -0.27], "Sc2": [0.13, -0.13], "C": [0.04, -0.04]}, "list_of_orders": [{"order": "the ground state's order (spins opposed in none of the Sc1–Sc1 pairs at 4.59 Å and half at 6.62 Å)", "energy_meV_per_magnetic_atom": -17.2}, {"order": "parallel spins", "energy_meV_per_magnetic_atom": 0}, {"order": "spins opposed in all of the Sc1–Sc1 pairs at 4.59 Å and half at 6.62 Å", "energy_meV_per_magnetic_atom": 53}, {"order": "spins opposed in all of the Sc1–Sc1 pairs at 4.59 Å and none at 6.62 Å", "energy_meV_per_magnetic_atom": 62}]}, "ground_state": {"method": "r²SCAN", "program": "dft", "energy_above_hull_meV_per_atom": 29}, "notes_on_the_results": {"notes": ["By their coarse meshes of k-points, the list's energies can be several meV off.", "The crystal lies 29 meV per atom above another structure of this formula, one from OQMD in space group Pm-3m.", "Spins are parallel out to 5.66 Å, and opposed in half of the Sc1–Sc1 pairs at 6.61 Å and in all at 7.39 Å. The spins form alternating (001) layers, 6.6 Å apart.", "This is the lowest state found from ten collinear starts. The list's distances and energies, per magnetic atom, are from rougher runs with fewer k-points, on the structure relaxed from parallel spins. With the two compared states relaxed and with the full k-points, this state lies 16.0 meV per magnetic atom below parallel spins. The list leaves out the state without moments, which lies at +97. The atoms that count as magnetic here are 1/3 of the Sc."]}}